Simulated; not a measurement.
{"formula": "FrK2Yb(PO4)2", "space_group": "P-3m1", "property": "relaxed structure and formation energy", "method": {"name": "r²SCAN", "program": "dft", "known_error": "On oxides and halides in our tests, it missed measured formation enthalpies by 0.07 eV per atom and volumes by 1% on average."}, "notes": ["The values with spin–orbit coupling rest on a further run, with no atom moved and the spins started along c. All the others leave it out.", "The hull is built from a list of measured and predicted phases of these elements, in the same method. Most of those were relaxed by a learned potential and then loosely by DFT, which in a few left the potential's cell as it was.", "A label such as O1 counts that element's sites, in the structure's order.", "Our list of phases has no other structure of this formula, so none was compared.", "Nearly all the compounds of Fr from which the hull is built are copies of like elements' compounds, so a missing competing phase is likelier than usual.", "r²SCAN binds trivalent Yb too weakly, by about 0.6 eV for each Yb atom beyond its usual error, and divalent YbCl₂ by 0.4, in our tests against measurement. It also puts Yb's filled 4f levels too high, which narrows the gap of a compound of divalent Yb or closes it.", "Francium has no stable isotope, so this crystal is radioactive.", "Beside the open 4f shell of trivalent Ce, Eu or Yb, the gap in r²SCAN usually opens at the 4f levels, and was 4 to 8 times too narrow in our tests on five oxides.", "With spin–orbit coupling a gap in r²SCAN is usually too narrow, so it needn't be nearer the real one than the gap without.", "r²SCAN can choose the wrong magnetic order, or give one to a crystal that really has none."], "caution": "Some of these results are doubtful; see the notes after them.", "structure": {"cell": {"a": 5.648, "c": 8.009}, "sites": [["Fr", "1a", 0, 0, 0], ["K", "2d", "1/3", "2/3", 0.2541], ["Yb", "1b", 0, 0, 0.5], ["P", "2d", "1/3", "2/3", 0.7258], ["O", "2d", "1/3", "2/3", 0.9148], ["O", "6i", 0.1847, 0.8153, 0.6582]], "relaxed_in": "r²SCAN", "before_relaxation": {"source": "a guess, made by putting other elements into another crystal's structure, with its cell estimated from like compounds, by learned potentials and a fit to DFT's volumes", "space_group": "P-3m1", "cell": {"a": 5.649, "c": 8.068}, "sites": [["Fr", "1a", 0, 0, 0], ["K", "2d", "1/3", "2/3", 0.2443], ["Yb", "1b", 0, 0, 0.5], ["P", "2d", "1/3", "2/3", 0.7259], ["O", "2d", "1/3", "2/3", 0.9141], ["O", "6i", 0.1841, 0.8159, 0.6592]]}}, "values": {"formation_energy_eV_per_atom": -2.721, "energy_above_hull_meV_per_atom": 0, "band_gap_eV": 0.92, "gap_is_direct": false, "least_direct_gap_eV": 1.0, "density_g_per_cm3": 4.98, "volume_Å3_per_atom": 15.81, "magnetic_order": "ferromagnetic", "kind_of_order_is_decided_in_this_method": false, "net_moment_μB_per_formula_unit": 1.0, "formation_energy_with_spin_orbit_eV_per_atom": -2.729, "band_gap_with_spin_orbit_eV": 0.75, "dimensions_of_bonding": 3, "is_polar": false, "nearest_neighbours_Å": {"P–O": 1.51, "Yb–O": 2.21, "K–O": 2.72, "Fr–O": 3.28}, "neighbours": {"Fr": "12 O (6 at 3.28 and 6 at 3.33 Å)", "K": "7 O (1 at 2.72 and 6 at 2.92 Å) [6 more O at 3.53 to 3.55 Å]", "Yb": "6 O at 2.21 Å [YbO₆ octahedron]", "P": "4 O (1 at 1.51 and 3 at 1.55 Å)", "O1": "1 P at 1.51 Å, 1 K at 2.72 Å and 3 Fr at 3.33 Å", "O2": "1 P at 1.55 Å, 1 Yb at 2.21 Å, 2 K at 2.92 Å and 1 Fr at 3.28 Å"}, "shortest_distances_of_other_pairs_Å": {"K–P": 3.26, "K–Yb": 3.81, "Fr–K": 3.84}, "lowest_mixture_of_other_formulas": [{"formula": "K3Yb(PO4)2", "space_group": "P2_1/m", "share_of_atoms": 0.667, "formation_energy_eV_per_atom": -2.733, "structure_is_by_analogy": true}, {"formula": "Fr3PO4", "space_group": "Pnma", "share_of_atoms": 0.191, "formation_energy_eV_per_atom": -2.27, "structure_is_by_analogy": true}, {"formula": "YbPO4", "space_group": "I4_1/amd", "share_of_atoms": 0.143, "formation_energy_eV_per_atom": -3.079, "structure_is_from": "the Materials Project"}], "energy_above_that_mixture_meV_per_atom": -26}, "notes_on_the_results": {"notes": ["DFT reaches this structure both by itself and after a learned potential has taken the relaxation's first steps. No distortion of lower symmetry was looked for, except any that an order of spins or orbitals brings, so the crystal may be unstable against one.", "Another state ties with parallel spins, which are shown by convention.", "The lowest orders that were compared lie within 1 meV per magnetic atom of each other, so in this method the crystal would order only below about 10 K, if at all, unless other pairs of spins couple more strongly.", "Through its 6 O, Yb shares corners with 6 P. Through its 4 O, P shares corners with 3 Yb. That count leaves out Fr and K.", "The formation energy is relative to bcc Fr (a calculated form, as the solid has never been made), bcc K, fcc Yb, black P (measured enthalpies usually start from red P or else from white P, which lies higher) and O₂ molecules.", "The relaxed crystal is itself among the listed phases, one built by analogy with a form of CsK₂YbP₂O₈.", "The magnetic order is undecided, since the lowest states are too close to rank with confidence.", "The gap depends on the order: in r²SCAN and on the same k-points, another state, with opposed spins and no net moment, has a gap that is 0.08 eV wider.", "The band gap is indirect, from L to A. Both edges of the gap belong to the minority spin. The least direct gap within one spin lies at L."]}, "run_times": {"relaxation_and_ground_state": ["The learned potential PET-MAD, first guess at the structure, which DFT may not use (14 atoms): 12 s on 4 vCPUs (AMD EPYC).", "r²SCAN single point, 5 runs (14 atoms): from 30 s (48 k-points, spin-polarised) to 77 s (100 k-points, spin-polarised, light settings) on 4 vCPUs, summing to 3.8 min.", "r²SCAN single point, 7 runs (spin-polarised): from 19 s (14 atoms, 240 k-points) to 77 s (28 atoms, 72 k-points, light settings) on 16 vCPUs, summing to 5.4 min.", "r²SCAN relaxation, 2 runs (14 atoms, spin-polarised): 62 s (100 k-points, 9 steps) and 68 s (48 k-points, 6 steps) on 16 vCPUs (Intel Xeon).", "r²SCAN single point with band energies, 2 runs (14 atoms, 288 k-points, spin-polarised): 29 s (bands at 50 k-points) and 40 s (bands at 104 k-points) on 16 vCPUs (AMD EPYC).", "r²SCAN single point with band energies (14 atoms, 75 k-points, bands at 14 k-points, spin-polarised): 88 s on 4 vCPUs (Intel Xeon).", "r²SCAN+SOC single point with band energies, 2 runs (14 atoms, 75 k-points): 47 s (bands at 14 k-points) and 2.7 min (with a search for the band edges over many further k-points) on 16 vCPUs (AMD EPYC).", "Together these used 3.6 vCPU-hours."]}}